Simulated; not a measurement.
{"formula": "MnRhGeO6", "space_group": "P4_2nm", "property": "band gap", "method": {"name": "HSE06, without phonons or spin–orbit coupling", "program": "dft", "known_error": "In our tests on 44 magnetic insulators of 3d metals, HSE06 missed the measured gap, mostly an edge of absorption, by 0.7 eV on average, and was usually too wide."}, "notes": ["The least direct gap is taken within one spin.", "HSE06's band edges were sought on its k-mesh, at points where the ground state's bands lie at or near their edges, and where its own levels pointed to a narrower gap. So a place that symmetry doesn't fix is usually taken from those bands, and is only rough.", "An atomic sphere holds only a third to three quarters of a 4d or 5d ion's spin.", "Coordinates of k are in the reciprocal axes of the conventional cell.", "The remaining notes are on the crystal's structure and ground state.", "r²SCAN+U can choose the wrong magnetic order, or give one to a crystal that really has none."], "caution": "Some of these results are doubtful; see the notes after them.", "structure": {"cell": {"a": 4.432, "c": 8.874}, "sites": [["Mn", "2a", 0, 0, 0], ["Rh", "2a", 0, 0, 0.3325], ["Ge", "2a", 0, 0, 0.6649], ["O", "4c", 0.1894, 0.1894, 0.8312], ["O", "4c", 0.1971, 0.1971, 0.5055], ["O", "4c", 0.199, 0.199, 0.1593]], "relaxed_in": "r²SCAN+U (U = 1.7 eV on Mn)", "starting_structure": "a calculated one from the Alexandria database"}, "values": {"band_gap_eV": 1.46, "gap_type": "indirect", "valence_top_at": "Z", "conduction_bottom_at": "near k = (0.28, 0, 0)", "least_direct_gap_eV": 1.5, "least_direct_gap_at": "near k = (0.28, 0, 0)", "sizes_of_the_largest_moments_within_atomic_spheres_μB": {"Mn": 2.62, "Rh": 0.55}}, "ground_state": {"method": "r²SCAN+U", "program": "dft", "energy_above_hull_meV_per_atom": 37, "band_gap_eV": 0.15, "magnetic_order": "ferrimagnetic"}, "notes_on_the_results": {"notes": ["Both edges belong to the majority spin.", "HSE06 can hold up moments and open a false gap in a compound of a 4d or 5d metal that is really a metal, as many ruthenates and molybdates are.", "The remaining notes are on the crystal's structure and ground state.", "The ground state leaves out spin–orbit coupling, which is strong on Rh, and can change or remove the moments, and with them the order and any gap."]}, "run_times": {"this_property": ["HSE06 single point with band energies, 2 runs (18 atoms, 75 k-points, spin-polarised): 60 s (bands at 8 k-points) and 76 s (bands at 11 k-points) on 16 vCPUs (AMD EPYC)."]}}